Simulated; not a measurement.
{"formula": "Ag4TiSe4", "space_group": "I-42m", "property": "band gap", "method": {"name": "HSE06, without phonons or spin–orbit coupling, but for the values that name the coupling", "program": "dft", "known_error": "In our tests on nine compounds of Cu with an early transition metal, HSE06 was usually too wide, by 0.3 eV on average, and in two such oxides of Ag it was within 0.25."}, "notes": ["Coordinates of k are in the reciprocal axes of the conventional cell."], "structure": {"cell": {"a": 6.206, "c": 11.346}, "sites": [["Ag", "4c", 0, 0.5, 0], ["Ag", "4e", 0, 0, 0.2792], ["Ti", "2a", 0, 0, 0], ["Se", "8i", 0.226, 0.226, 0.1256]], "relaxed_in": "r²SCAN+rVV10", "starting_structure": "a calculated one, made by putting other elements into a structure from the Materials Project or the Crystallography Open Database and relaxing it with the learned potential PET-OMat"}, "values": {"band_gap_eV": 1.96, "gap_type": "indirect", "valence_top_at": "zone-boundary point k = (0.5, 0.5, 0.5)", "conduction_bottom_at": "Γ", "least_direct_gap_eV": 2.35, "least_direct_gap_at": "zone-boundary point k = (0.5, 0.5, 0)", "band_gap_with_spin_orbit_eV": 1.94}, "ground_state": {"method": "r²SCAN+rVV10", "program": "dft", "energy_above_hull_meV_per_atom": 61, "band_gap_eV": 1.29, "magnetic_order": "none"}, "notes_on_the_results": {"notes": ["The gap with spin–orbit coupling is HSE06's, less the 0.02 eV that the coupling takes from the gap in r²SCAN on this structure."]}, "run_times": {"this_property": ["HSE06 single point with band energies (9 atoms, 75 k-points, bands at 7 k-points): 73 s on 16 vCPUs (AMD EPYC).", "r²SCAN single point, 2 runs (9 atoms): 9 s (75 k-points) and 13 s (200 k-points) on 4 vCPUs (AMD EPYC).", "r²SCAN single point with band energies, 2 runs (9 atoms, 75 k-points): 20 s (bands at 50 k-points) and 21 s (bands at 40 k-points) on 4 vCPUs (AMD EPYC).", "r²SCAN+SOC single point with band energies (9 atoms, 75 k-points, with a search for the band edges over many further k-points): 35 s on 16 vCPUs (AMD EPYC).", "Together these used 33 vCPU-minutes.", "Of these, the runs added for a study of the band edges with spin–orbit coupling (methods run: r²SCAN, r²SCAN+SOC) used 14 vCPU-minutes.", "A calculation may also rest on runs that weren't added for it."]}}